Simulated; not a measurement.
{"formula": "MnRhZn4", "space_group": "Immm", "property": "magnetic ground state among collinear orders", "method": {"name": "r²SCAN", "program": "dft", "known_error": "On metals of V to Ni other than oxides and halides in our tests, it told rightly whether a magnet has a net moment or is an antiferromagnet in 82 of 96, made strong magnets' net moments 14% too large on average, and gave moments to 13 of 22 that have no magnetic order. Its competing phases and elements may have used any of our builds. Put on one zero, their energies agreed within 0.13 meV per atom in nine of ten, but about one magnetic run in fifty ended in another state."}, "notes": ["The moments are spins alone, and a site's is that within a sphere whose radius is about 0.4 of its atom's shortest bond.", "Plain r²SCAN's moments in the antiferromagnetic metals that we tested were about right where the measured ones are large, but 1 to 2 μB too high where those are about 2 μB or less. Plain r²SCAN also gives moments, small or large, to many metals that have no magnetic order."], "caution": "Some of these results are doubtful; see the notes after them.", "structure": {"cell": {"a": 4.223, "b": 5.35, "c": 7.297}, "sites": [["Mn", "2a", 0, 0, 0], ["Rh", "2d", 0.5, 0, 0.5], ["Zn", "8l", 0, 0.2493, 0.3346]], "relaxed_in": "r²SCAN", "starting_structure": "a calculated one from the Alexandria database"}, "values": {"magnetic_order": "antiferromagnetic", "kind_of_order_is_decided_in_this_method": true, "net_moment_μB_per_formula_unit": 0.0, "site_moments_μB": {"Mn": [3.94, -3.94]}, "list_of_orders": [{"order": "the ground state's order (spins opposed in none of the Mn–Mn pairs at 4.24 Å and half at 4.99 Å)", "energy_meV_per_magnetic_atom": -68}, {"order": "spins opposed in none of the Mn–Mn pairs at 4.24 Å and all at 4.99 Å", "energy_meV_per_magnetic_atom": -29}, {"order": "parallel spins", "energy_meV_per_magnetic_atom": 0}, {"order": "spins opposed in all of the Mn–Mn pairs at 4.24 Å, half at 4.99 Å and all at 5.35 Å", "energy_meV_per_magnetic_atom": 23}]}, "ground_state": {"method": "r²SCAN", "program": "dft", "energy_above_hull_meV_per_atom": 11}, "notes_on_the_results": {"notes": ["By their coarse meshes of k-points, the list's energies can be several meV off.", "Spins are parallel out to 4.22 Å, and opposed in half of the Mn–Mn pairs at 4.99 Å and in all at 5.35 Å. The spins form alternating (011) layers, 4.3 Å apart.", "This is the lowest state found from seven collinear starts. The list's distances and energies, per Mn, are from rougher runs with fewer k-points, on the structure relaxed from parallel spins. With the two compared states relaxed and with the full k-points, this state lies 62 meV per Mn below parallel spins. The list leaves out further states, from +35 up."]}}